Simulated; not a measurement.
{"formula": "SrAgSbSe3", "space_group": "P2_1/m", "property": "Bader charges", "method": {"name": "r²SCAN+rVV10, with Bader's analysis of the density", "program": "our DFT code", "known_error": "In our tests on over 100 crystals, our DFT code's and VASP's mean charges of an element differed by 0.01 e in the median, and by about 0.3 e at most, in perchlorates, where our DFT code's match a calculation with all the electrons."}, "notes": ["Sites are numbered by element in the order of the structure's list, and are given only where an element's atoms differ by 0.05 e or more.", "A Bader charge is not an oxidation state: in a salt it's usually smaller, and in an alloy it also counts how the atoms share the space.", "Our own script averages the atoms' charges, and gives any maximum of the density on a bond between two like atoms of a non-metal or metalloid to those atoms.", "The values leave out spin–orbit coupling.", "The remaining notes are on the crystal's structure and ground state.", "r²SCAN+rVV10 puts Cu's and Ag's filled d levels too high, so such a compound's gap is typically 0.6 to 1.1 eV too narrow, and can close."], "structure": {"cell": {"a": 8.382, "b": 4.177, "c": 9.255, "beta": 104.38}, "sites": [["Ag", "2e", 0.0869, 0.25, 0.0869], ["Sr", "2e", 0.1999, 0.25, 0.7532], ["Sb", "2e", 0.6779, 0.25, 0.6513], ["Se", "2e", 0.0975, 0.25, 0.3834], ["Se", "2e", 0.5631, 0.25, 0.3448], ["Se", "2e", 0.7409, 0.25, 0.9867]], "relaxed_in": "r²SCAN+rVV10", "starting_structure": "a calculated one from the Alexandria database"}, "values": {"mean_charges_e": {"Ag": 0.19, "Sr": 1.51, "Sb": 1.07, "Se": -0.92}, "charges_of_unlike_sites_e": {"Se1": -0.95, "Se2": -0.92, "Se3": -0.9}, "mean_basin_volumes_Å3": {"Ag": 19.4, "Sr": 19.6, "Sb": 21.5, "Se": 32.1}}, "ground_state": {"method": "r²SCAN+rVV10", "program": "our DFT code", "energy_above_hull_meV_per_atom": 56, "magnetic_order": "none"}, "run_times": {"this_property": ["Our DFT code, r²SCAN+rVV10 single point with Bader charges (12 atoms, 140 k-points): 15 s on 16 vCPUs (AMD EPYC)."]}}